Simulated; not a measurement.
{"material": "amorphous Ge₃₁As₁₂Te₄₇Se₁₀", "nominal_atomic_percent": {"As": 12.0, "Ge": 31.0, "Se": 10.0, "Te": 47.0}, "how_its_cells_were_made": "A learned potential (a NEP) cooled 6 melts of about 100 atoms (starting temperature 1200 K) at 0.7 K/ps, under 0.3 GPa, and another, PET-MAD, annealed them. VASP, in r²SCAN+rVV10 without spin, then relaxed each glass's atoms and volume at 0 K. The melts were cooled under a load, which was chosen to bring six trial glasses near their measured densities. So fast a quench leaves more disorder than a real glass has, and the composition may really crystallise or unmix.", "cell": "Number 3 of 6. One cell's values scatter about the glass's.", "atoms_in_the_cell": {"As": 12, "Ge": 31, "Se": 10, "Te": 47}, "structure": {"method": "A learned potential's quench, last relaxed in r²SCAN+rVV10 by our DFT code.", "cubic_cell_side_angstrom": 14.823, "positions_angstrom": {"As": [[7.16, 10.59, 9.52], [14.74, 9.46, 7.09], [13.24, 7.31, 14.03], [3.51, 1.05, 2.83], [9.1, 12.26, 7.78], [0.35, 14.23, 0.36], [8.23, 1.74, 14.21], [4.82, 8.78, 3.74], [5.58, 14.68, 2.11], [11.11, 7.78, 6.36], [7.9, 5.88, 12.68], [6.72, 12.75, 8.42]], "Ge": [[7.17, 11.78, 3.78], [13.6, 11.99, 12.61], [1.85, 7.16, 4.47], [7.99, 2.31, 5.74], [13.35, 12.77, 5.13], [3.87, 13.98, 10.48], [6.03, 4.75, 14.02], [8.59, 9.07, 2.71], [10.93, 6.63, 8.52], [10.72, 14.18, 13.72], [10.96, 6.92, 0.15], [0.32, 13.93, 3.88], [0.0, 0.55, 6.98], [2.79, 2.78, 8.7], [9.66, 13.44, 9.91], [3.74, 10.37, 9.84], [8.41, 5.33, 2.7], [7.2, 1.81, 1.66], [11.2, 14.79, 11.35], [4.22, 7.75, 12.55], [3.98, 4.73, 9.93], [8.82, 4.6, 6.19], [1.2, 9.21, 13.56], [9.66, 13.88, 6.03], [11.7, 3.04, 13.59], [6.55, 1.44, 8.57], [12.18, 3.24, 7.33], [2.54, 0.33, 14.38], [11.22, 9.91, 10.08], [13.54, 7.36, 6.61], [3.93, 4.23, 5.76]], "Se": [[1.88, 3.58, 6.62], [3.56, 5.6, 3.89], [7.52, 6.1, 4.88], [9.14, 5.05, 8.55], [10.39, 4.55, 0.15], [10.12, 7.83, 10.39], [11.49, 1.17, 0.25], [9.85, 11.46, 11.32], [4.14, 0.69, 8.38], [8.32, 14.16, 14.12]], "Te": [[6.3, 3.38, 10.48], [11.06, 13.18, 3.99], [2.48, 8.18, 10.64], [13.68, 14.15, 11.15], [13.32, 13.3, 7.67], [14.2, 3.69, 13.26], [4.79, 13.82, 14.62], [11.62, 10.22, 7.51], [2.24, 8.15, 6.82], [8.78, 7.99, 13.94], [14.16, 10.29, 4.65], [3.09, 2.61, 0.73], [14.3, 6.17, 4.39], [10.91, 7.84, 2.62], [1.13, 12.33, 1.98], [2.13, 12.29, 9.23], [3.9, 9.71, 14.25], [0.39, 1.8, 9.24], [5.4, 5.24, 7.67], [7.2, 14.36, 10.55], [5.31, 9.63, 7.87], [14.04, 9.25, 0.77], [2.32, 0.99, 11.89], [4.66, 11.37, 3.34], [3.55, 5.52, 13.7], [9.2, 2.53, 3.28], [8.54, 11.41, 1.55], [11.93, 12.03, 14.64], [2.52, 8.57, 2.39], [13.47, 2.03, 5.34], [9.98, 1.32, 7.31], [5.15, 2.2, 4.63], [7.31, 14.12, 4.89], [13.45, 5.85, 8.79], [6.43, 7.89, 1.78], [11.26, 4.85, 5.31], [8.14, 9.81, 5.19], [14.36, 5.38, 0.58], [1.3, 11.84, 13.18], [14.67, 1.13, 2.32], [5.57, 11.03, 11.62], [10.74, 2.53, 11.19], [5.77, 2.19, 13.12], [6.36, 7.29, 11.12], [6.02, 4.17, 1.78], [2.06, 14.33, 5.75], [13.56, 9.81, 11.19]]}}, "density": {"method": "The volume that VASP's r²SCAN+rVV10 gave after the learned potential's quench.", "known_error": "It was about 4% under the measured density in 32 chalcogenide glasses and films.", "g_per_cm3": 5.07}, "thermal_conductivity": {"method": "Calculated by the harmonic theory of Allen and Feldman, in r²SCAN+rVV10 without spin, by our plane-wave PAW DFT code. That relaxed the cell's atoms again at its volume, to 0.003 eV/Å, and found its force constants by perturbation theory, at 300 eV and Γ. They were interpolated to 4×4×4 wavevectors. The long-ranged forces of the Born charges are left out in this cell, where the filled and empty levels at that k-point, which may be a defect's, lie within 0.5 eV, and the levels there are smeared by 0.05 eV. A mode's diffusivity sums its couplings to the others by the heat flux, and we gave that sum's delta function a Gaussian's standard deviation of 0.32 meV, which is four spacings of the lower half of the modes. The modes have Bose–Einstein statistics, and the structure is frozen at every temperature. Anharmonicity, the long free paths of sound waves, any electrons' heat and a film's interfaces are left out.", "known_error": "It usually reads low, and it failed its check on changes. For about 35 chalcogenide glasses and films at room temperature, it gave a median of about 0.75 of the measured value, and 0.6 to 1.15 for eight in ten. Most bulk selenides read about 0.7, as did Ge₂Sb₂Te₅, the best-measured film, while one laboratory's films and two Te-rich glasses mostly read high. It followed the changes among bulk Ge–Ga–Se glasses, but among like tellurides it did worse than assuming none. Other temperatures are unchecked, and many such glasses soften or crystallise below 600 K.", "at_300_k_w_per_m_k": 0.129, "along_x_y_and_z_at_300_k_w_per_m_k": [0.125, 0.144, 0.119], "by_temperature_w_per_m_k": {"100 K": 0.121, "150 K": 0.126, "200 K": 0.128, "250 K": 0.129, "300 K": 0.129, "400 K": 0.13, "500 K": 0.13, "600 K": 0.13}}, "run_times": ["r²SCAN+rVV10 relaxation, perturbation theory and Allen–Feldman sums in our DFT code (100 atoms): 2,928 s on 16 vCPUs (AMD EPYC)."]}